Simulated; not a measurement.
{"formula": "Sc12C5O", "space_group": "C2/m", "property": "plasma frequency and Fermi velocity", "method": {"name": "r²SCAN", "program": "The DFT code and BoltzTraP2 26.3.1", "known_error": "In our tests on 28 metals, its plasma frequencies missed the measured ones by 13% in the median and were mostly too high, most of all in the magnets Fe and FeSn, at 1.7 and 2.6 times the measured."}, "notes": ["BoltzTraP2 interpolated the bands from 554 irreducible k-points. The sums over the Fermi surface are at 300 K, without spin–orbit coupling. The plasma frequency is Drude's, unscreened. All electrons are taken to have one mean free path λ, which isn't calculated. Correlations that make electrons heavier are left out.", "These are the figures of the magnetic order that is given, and can change much with that order."], "caution": "The crystal's structure or ground state is in some doubt; see the notes after the results.", "structure": {"cell": {"a": 5.727, "b": 9.92, "c": 11.161, "beta": 99.84}, "sites": [["Sc", "4i", 0.1275, 0, 0.3867], ["Sc", "4i", 0.2968, 0, 0.8879], ["Sc", "8j", 0.1297, 0.3326, 0.3867], ["Sc", "8j", 0.2044, 0.1663, 0.112], ["C", "2a", 0, 0, 0], ["C", "4g", 0, 0.3332, 0], ["C", "4h", 0, 0.1667, 0.5], ["O", "2d", 0, 0.5, 0.5]], "relaxed_in": "r²SCAN", "starting_structure": "a calculated one from the Alexandria database"}, "values": {"plasma_frequency_eV": 1.89, "rms_fermi_velocity_1e5_m_per_s": 2.27, "resistivity_times_mean_free_path_1e-16_ohm_m2": 34.4, "lowest_plasma_frequency_eV": 0.81, "highest_plasma_frequency_eV": 2.26, "resistivity_times_mean_free_path_along_best_axis_1e-16_ohm_m2": 24.5, "resistivity_times_mean_free_path_along_worst_axis_1e-16_ohm_m2": 165, "spin_polarisation_of_current_percent": 8}, "ground_state": {"method": "r²SCAN", "program": "dft", "energy_above_hull_meV_per_atom": 14, "magnetic_order": "ferrimagnetic", "kind_of_order_is_decided_in_this_method": false}, "notes_on_the_results": {"notes": ["The plasma frequency is 2.26 eV along a, 2.24 along b and 0.81 normal to the ab plane, with a root mean square of 1.89.", "The resistivity times λ is 24.5 × 10⁻¹⁶ Ω m² along a, 24.9 along b and 165 normal to the ab plane, with a harmonic mean of 34.4.", "The mean plasma frequency is 1.39 eV for the majority spin and 1.29 eV for the minority spin, which add in squares. In these sums the two spins have 0.30 and 0.16 states per eV and atom, with root-mean-square velocities of 2.06 and 2.61 × 10⁵ m/s. With one relaxation time, the current's spin polarisation is 8%, in favour of the majority spin.", "The remaining notes are on the crystal's structure and ground state.", "The magnetic order is undecided, since the lowest states are too close to rank with confidence. DFT often gives a metal weak moments that the real one lacks, so this one's may not be real."]}, "run_times": {"this_property": ["r²SCAN single point with band energies, 5 runs (18 atoms, 320 k-points, spin-polarised): from 52 s (bands at 78 k-points) to 1.9 min (bands at 320 k-points) on 16 vCPUs (AMD EPYC), summing to 7.5 min.", "BoltzTraP2, band interpolation and Boltzmann transport, 3 runs (18 atoms): from 4 s (20 bands, 202 irreducible k-points) to 6 s (19 bands, 554 irreducible k-points) on 4 vCPUs (AMD EPYC), summing to 15 s.", "Together these used 2.0 vCPU-hours."]}}